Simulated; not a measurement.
{"material": "In(101) on CdF₂(110) (fluorite structure)", "family": "metal films on oxides and halides", "design": {"metal": "In(101)", "substrate": "CdF2(110)"}, "interface": "In(101) on CdF₂(110) (fluorite structure)", "metal_structure": "body-centred tetragonal", "model": "A clean film on a clean face, at 0 K. It is strained to a common cell with at least six of its atoms to a layer, and never to a smaller one or a multiple of that, even where the two lattices match, so it usually meets the face at many different sites. The work of adhesion is the work to part them, or twice the metal's surface energy if that is less. The contact angle follows from it by the Young–Dupré equation.", "method": "r²SCAN+rVV10 with PAW at 450 eV, in the DFT code. The learned potential PET-MAD searched for the face's reconstruction and the film's placing, and DFT relaxed the lowest that it found, with the ceramic's lower half held and the film's outer layers rigid. There is no dipole correction. The metal's surface energy is for the film's own strain, by r²SCAN+rVV10, with its own PAW datasets and a smooth cutoff centred on 360 eV. The crystal was strained in the plane as the film is, and its planes' spacing was relaxed. A slab of eight such planes, with one cell in the plane and so no room to reconstruct, was relaxed along its normal, and counted from that crystal. Left free, its planes had moved sideways by under 0.5 Å. With no strain that method gives 0.52 J/m², against 0.52 at 450 eV in the DFT code. Left free, that unstrained slab's planes slide by 0.6 Å, and it gives 0.51 J/m². Each material's crystal, the ceramic's surface energy and an insulator's band edges were calculated once beforehand, and aren't among this design's timed runs. The crystals and edges are from the DFT code, and a surface energy whose method isn't given above is from the DFT code.", "check_against_measurements": {"summary": "The work of adhesion was compared with published wetting, mostly read at second hand (Harding 1970, Ogino 1973, Li 1992, Gladkikh 2015, and others). Nearly all is of liquid drops, whose works were divided by 0.78, the median ratio of the liquids' measured tensions to the calculated surface energies. On 46 pairs, changes were 0.73 J/m² off, against 0.84 for predicting none, but changes of substrate alone were no better than predicting none, and Fe, Co and Ni on silica came out about 1 J/m² too low. So the least change is supported only for a change of metal. A single contact angle, fitted to all pairs, does better, at 0.60. Pairs that reacted in the laboratory were left out, though some are allowed here, such as Ti on MgO. The angle was not scored, and the height and the barrier are unchecked. Three pairs that were found later, on Y₂O₃ and BaTiO₃, were missed by 0.4 to 0.6 J/m², and leave those figures nearly as they are. Only 16 of the listed crystals were compared, so the rest are unchecked, as are films of Sb, Bi and compounds.", "properties": {"work of adhesion": {"bar": "missed, with an error in a change of 0.73 J/m² where at most 0.45 was allowed, and 73% of signs right where 80% were needed", "least_change_taken_as_resolved": "0.8 J/m²"}}, "failed": {"a work of adhesion's change between two substrates": "an error in a change of 0.68 J/m², against a bar of 0.45 and 0.60 for predicting no change"}}, "warnings": ["A barrier below about 1 eV may be no barrier at all, since r²SCAN's Fermi level stops near its own conduction edge, which lies up to 0.8 eV below HSE06's."], "caution": "Some of these results are doubtful; see the notes after them.", "work_of_adhesion_J_per_m2": 0.87, "work_to_part_J_per_m2": 0.87, "work_to_part_before_sides_relax_J_per_m2": 1.19, "work_to_part_by_PET_MAD_J_per_m2": 0.79, "given_back_as_sides_relax_J_per_m2": {"film": 0.15, "ceramic": 0.17}, "contact_angle_degrees": 53, "metal_surface_energy_J_per_m2": 0.55, "ceramic_surface_energy_mean_of_both_faces_J_per_m2": 0.84, "first_layer_above_highest_ceramic_atom_angstrom": 2.39, "first_layer_to_nearest_ceramic_atom": {"In–F": {"least_angstrom": 2.33, "mean_angstrom": 2.95, "film_atoms": 10, "film_atoms_near_the_least": 5, "near_means_within_angstrom": 0.35}, "In–Cd": {"least_angstrom": 2.89, "mean_angstrom": 3.31, "film_atoms": 10, "film_atoms_near_the_least": 5, "near_means_within_angstrom": 0.35}}, "in_the_top_angstrom_of_a_cell_of_the_bare_face": "2 F and 1 Cd", "area_angstrom2": 101.7, "film_principal_strains": [0.0608, 0.0097], "angle_as_laid_between_film_shortest_in_plane_bond_and_face_shortest_repeat_degrees": 54.7, "k_mesh": [4, 2, 1], "electron_barrier_with_HSE06_edges_eV": 0.23, "ceramic_HSE06_gap_on_its_mesh_eV": 5.28, "barrier_range_over_the_middle_atoms_eV": 0.12, "barrier_definition": "The bulk's HSE06 conduction edge, lined up on the electrostatic potential at the slab's middle atoms, less the slab's r²SCAN+rVV10 Fermi level. The range is the span of those atoms' line-ups. That span is between single sites of a thin, relaxed slab, and isn't the mean's error. In 173 test designs the innermost atoms alone moved the mean by at most about 0.25 eV.", "bulk_HSE06_and_r2SCAN_edges_seconds_on_16_CPUs": 9, "crystals": ["CdF₂ is indexed in Fm-3m, with a = 5.364 Å, as DFT relaxed it. It started from the Crystallography Open Database's entry 9009006, which PET-MAD relaxed first."], "structure_relaxed_by_PET_MAD": {"cell_angstrom": [[3.793, 5.364, 0.0], [-11.38, 10.729, 0.0], [0.0, 0.0, 29.174]], "elements": ["F", "F", "F", "F", "F", "F", "F", "F", "F", "F", "Cd", "Cd", "Cd", "Cd", "Cd", "F", "F", "F", "F", "F", "F", "F", "F", "F", "F", "Cd", "Cd", "Cd", "Cd", "Cd", "F", "F", "F", "F", "F", "F", "F", "F", "F", "F", "Cd", "Cd", "Cd", "Cd", "Cd", "F", "F", "F", "F", "F", "F", "F", "F", "F", "F", "Cd", "Cd", "Cd", "Cd", "Cd", "F", "F", "F", "F", "F", "F", "F", "F", "F", "F", "Cd", "Cd", "Cd", "Cd", "Cd", "In", "In", "In", "In", "In", "In", "In", "In", "In", "In", "In", "In", "In", "In", "In", "In", "In", "In", "In", "In", "In", "In", "In", "In", "In", "In", "In", "In", "In", "In", "In", "In", "In", "In", "In", "In", "In", "In", "In", "In"], "positions_angstrom": [[-9.483, 9.453, 5.5], [-1.897, 9.453, 5.5], [-5.69, 9.453, 5.5], [1.896, 4.088, 5.5], [-1.897, 4.088, 5.5], [-5.691, 12.0, 5.5], [-1.898, 6.636, 5.5], [-5.691, 6.636, 5.5], [-9.484, 12.0, 5.5], [1.896, 6.636, 5.5], [-7.587, 10.727, 5.67], [-3.794, 5.362, 5.67], [-3.794, 10.727, 5.67], [-7.587, 16.091, 5.67], [-0.001, 5.362, 5.67], [-7.587, 12.09, 7.457], [-3.794, 6.725, 7.457], [-3.794, 12.09, 7.457], [-0.0, 1.361, 7.457], [-0.0, 6.725, 7.457], [-7.587, 14.729, 7.458], [-3.794, 9.365, 7.458], [-7.587, 9.365, 7.458], [-0.0, 4.0, 7.458], [-3.794, 4.0, 7.458], [-5.69, 13.41, 7.365], [-1.897, 8.045, 7.365], [-5.69, 8.045, 7.365], [-9.483, 13.41, 7.365], [-1.897, 2.681, 7.365], [-9.483, 9.388, 9.329], [-1.897, 9.388, 9.329], [-5.69, 9.388, 9.329], [1.897, 4.023, 9.329], [-1.897, 4.023, 9.329], [-5.69, 12.07, 9.329], [-1.897, 6.706, 9.329], [-5.69, 6.706, 9.329], [-9.483, 12.07, 9.329], [1.897, 6.706, 9.329], [-7.586, 10.729, 9.329], [-3.793, 5.364, 9.329], [-3.793, 10.729, 9.329], [0.0, 0.0, 9.329], [-0.0, 5.364, 9.329], [-7.587, 12.081, 11.298], [-3.813, 6.696, 11.281], [-3.789, 12.06, 11.289], [0.013, 1.334, 11.284], [0.016, 6.713, 11.273], [-7.576, 14.758, 11.287], [-3.801, 9.387, 11.29], [-7.587, 9.412, 11.286], [-0.006, 4.039, 11.278], [-3.793, 4.027, 11.293], [-5.678, 13.419, 11.165], [-1.906, 8.046, 11.16], [-5.701, 8.048, 11.165], [-9.483, 13.416, 11.166], [-1.886, 2.687, 11.168], [-9.457, 9.377, 13.218], [-1.904, 9.337, 13.234], [-5.729, 9.352, 13.219], [1.88, 4.004, 13.186], [-1.88, 4.011, 13.227], [-5.653, 12.125, 13.22], [-1.916, 6.747, 13.162], [-5.702, 6.72, 13.22], [-9.497, 12.122, 13.248], [1.946, 6.77, 13.223], [-7.581, 10.772, 13.133], [-3.801, 5.361, 13.121], [-3.808, 10.706, 13.129], [-7.581, 16.083, 13.121], [0.013, 5.401, 13.095], [-3.893, 10.353, 16.116], [-2.13, 13.367, 15.127], [-5.372, 13.451, 15.128], [-3.68, 16.446, 16.106], [-7.599, 15.806, 16.083], [-11.281, 16.492, 15.998], [-9.73, 13.467, 15.143], [-9.245, 18.845, 15.148], [-13.316, 18.722, 15.134], [-15.201, 16.029, 16.087], [-2.602, 14.62, 18.358], [-4.988, 12.172, 18.32], [-8.265, 12.951, 18.295], [-5.809, 15.239, 18.395], [-9.662, 15.775, 18.405], [-13.119, 16.289, 18.376], [-7.754, 18.409, 18.281], [-11.078, 18.972, 18.248], [-14.387, 19.294, 18.412], [-13.094, 22.378, 18.318], [-0.748, 13.155, 20.974], [-2.644, 10.473, 20.974], [-6.058, 11.01, 20.974], [-4.162, 13.692, 20.974], [-7.576, 14.228, 20.974], [-10.99, 14.765, 20.974], [-5.679, 16.91, 20.974], [-9.093, 17.447, 20.974], [-12.507, 17.983, 20.974], [-10.61, 20.666, 20.974], [-4.574, 9.88, 23.674], [-2.678, 12.562, 23.674], [-6.092, 13.098, 23.674], [-4.195, 15.78, 23.674], [-7.609, 16.317, 23.674], [-11.023, 16.853, 23.674], [-9.506, 13.635, 23.674], [-9.126, 19.535, 23.674], [-12.54, 20.072, 23.674], [-14.437, 17.39, 23.674]]}, "structure_relaxed_by_DFT": {"cell_angstrom": [[3.793, 5.364, 0.0], [-11.38, 10.729, 0.0], [0.0, 0.0, 29.174]], "elements": ["F", "F", "F", "F", "F", "F", "F", "F", "F", "F", "Cd", "Cd", "Cd", "Cd", "Cd", "F", "F", "F", "F", "F", "F", "F", "F", "F", "F", "Cd", "Cd", "Cd", "Cd", "Cd", "F", "F", "F", "F", "F", "F", "F", "F", "F", "F", "Cd", "Cd", "Cd", "Cd", "Cd", "F", "F", "F", "F", "F", "F", "F", "F", "F", "F", "Cd", "Cd", "Cd", "Cd", "Cd", "F", "F", "F", "F", "F", "F", "F", "F", "F", "F", "Cd", "Cd", "Cd", "Cd", "Cd", "In", "In", "In", "In", "In", "In", "In", "In", "In", "In", "In", "In", "In", "In", "In", "In", "In", "In", "In", "In", "In", "In", "In", "In", "In", "In", "In", "In", "In", "In", "In", "In", "In", "In", "In", "In", "In", "In", "In", "In"], "positions_angstrom": [[-9.483, 9.453, 5.5], [-1.897, 9.453, 5.5], [-5.69, 9.453, 5.5], [1.896, 4.088, 5.5], [-1.897, 4.088, 5.5], [-5.691, 12.0, 5.5], [-1.898, 6.636, 5.5], [-5.691, 6.636, 5.5], [-9.484, 12.0, 5.5], [1.896, 6.636, 5.5], [-7.587, 10.727, 5.67], [-3.794, 5.362, 5.67], [-3.794, 10.727, 5.67], [-7.587, 16.091, 5.67], [-0.001, 5.362, 5.67], [-7.587, 12.09, 7.457], [-3.794, 6.725, 7.457], [-3.794, 12.09, 7.457], [-0.0, 1.361, 7.457], [-0.0, 6.725, 7.457], [-7.587, 14.729, 7.458], [-3.794, 9.365, 7.458], [-7.587, 9.365, 7.458], [-0.0, 4.0, 7.458], [-3.794, 4.0, 7.458], [-5.69, 13.41, 7.365], [-1.897, 8.045, 7.365], [-5.69, 8.045, 7.365], [-9.483, 13.41, 7.365], [-1.897, 2.681, 7.365], [-9.483, 9.388, 9.329], [-1.897, 9.388, 9.329], [-5.69, 9.388, 9.329], [1.897, 4.023, 9.329], [-1.897, 4.023, 9.329], [-5.69, 12.07, 9.329], [-1.897, 6.706, 9.329], [-5.69, 6.706, 9.329], [-9.483, 12.07, 9.329], [1.897, 6.706, 9.329], [-7.586, 10.729, 9.329], [-3.793, 5.364, 9.329], [-3.793, 10.729, 9.329], [0.0, 0.0, 9.329], [0.0, 5.364, 9.329], [-7.582, 12.07, 11.259], [-3.814, 6.696, 11.249], [-3.796, 12.047, 11.252], [0.013, 1.333, 11.239], [0.008, 6.718, 11.233], [-7.578, 14.764, 11.254], [-3.808, 9.392, 11.262], [-7.589, 9.413, 11.251], [-0.001, 4.047, 11.237], [-3.799, 4.038, 11.261], [-5.68, 13.418, 11.208], [-1.908, 8.052, 11.202], [-5.708, 8.043, 11.214], [-9.48, 13.414, 11.209], [-1.886, 2.694, 11.208], [-9.461, 9.376, 13.147], [-1.907, 9.328, 13.178], [-5.745, 9.327, 13.167], [1.875, 4.02, 13.117], [-1.868, 4.031, 13.144], [-5.652, 12.126, 13.153], [-1.916, 6.754, 13.113], [-5.722, 6.707, 13.151], [-9.501, 12.142, 13.172], [1.946, 6.799, 13.143], [-7.586, 10.776, 13.146], [-3.801, 5.362, 13.138], [-3.822, 10.688, 13.151], [-7.587, 16.099, 13.13], [0.02, 5.416, 13.091], [-4.021, 10.267, 16.089], [-2.234, 13.308, 15.102], [-5.392, 13.467, 15.091], [-3.672, 16.522, 16.043], [-7.629, 15.849, 16.03], [-11.215, 16.676, 15.93], [-9.758, 13.493, 15.115], [-9.197, 18.92, 15.118], [-13.355, 18.737, 15.109], [-15.205, 16.103, 16.055], [-2.548, 14.61, 18.22], [-5.089, 12.263, 18.17], [-8.283, 13.069, 18.137], [-5.717, 15.331, 18.222], [-9.669, 15.815, 18.291], [-13.063, 16.164, 18.238], [-7.777, 18.47, 18.128], [-11.125, 19.003, 18.092], [-14.394, 19.118, 18.246], [-13.322, 22.327, 18.13], [-0.728, 13.124, 20.822], [-2.624, 10.442, 20.822], [-6.038, 10.978, 20.822], [-4.142, 13.66, 20.822], [-7.556, 14.197, 20.822], [-10.97, 14.733, 20.822], [-5.659, 16.879, 20.822], [-9.073, 17.415, 20.822], [-12.487, 17.952, 20.822], [-10.59, 20.634, 20.822], [-4.554, 9.848, 23.521], [-2.658, 12.53, 23.521], [-6.072, 13.067, 23.521], [-4.175, 15.749, 23.521], [-7.589, 16.285, 23.521], [-11.003, 16.822, 23.521], [-9.486, 13.603, 23.521], [-9.106, 19.504, 23.521], [-12.52, 20.04, 23.521], [-14.417, 17.358, 23.521]]}, "notes_on_the_results": {"warnings": ["The first layer's atoms have moved sideways against one another by 0.9 Å in rms, so that layer has turned or rearranged under the rest of the film, and the results are for that structure. In PET-MAD this placing takes 0.79 J/m² to part, against a median of 0.79 for all 16.", "To fit the cell, the film's area is enlarged by over 5%. The metal's surface energy is that strained film's. The comparison with measurements used unstrained ones, so it doesn't test this one.", "The work to part, the contact angle and any cap on the work of adhesion are the strained film's too. A thick film or a drop would shed the strain, and its values would need a less strained cell."]}, "run_times": ["search of a film's placings with PET-MAD (115 atoms): 92 s on 16 vCPUs (Intel Xeon).", "r²SCAN+rVV10 relaxation of a slab, 5 runs (40 to 115 atoms): 42 to 658 s each on 16 vCPUs (AMD EPYC).", "r²SCAN+rVV10 levels of a slab (115 atoms): 72 s on 16 vCPUs (AMD EPYC).", "r²SCAN+rVV10 relaxation of a metal's crystal and slab, 4 runs (8 atoms): 14 to 39 s each on 16 vCPUs (AMD EPYC, Intel Xeon)."]}